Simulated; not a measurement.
{"material": "Pd(111) on CoSi₂(111) (fluorite structure)", "family": "metal films on ceramics with which they would react", "design": {"metal": "Pd(111)", "substrate": "CoSi2(111)"}, "interface": "Pd(111) on CoSi₂(111) (fluorite structure)", "metal_structure": "fcc", "model": "A clean film on a clean face, at 0 K. It is strained to a common cell with at least six of its atoms to a layer, and never to a smaller one or a multiple of that, even where the two lattices match, so it usually meets the face at many different sites. The work of adhesion is the work to part them, or twice the metal's surface energy if that is less. The contact angle follows from it by the Young–Dupré equation.", "method": "r²SCAN+rVV10 with PAW at 450 eV, in the DFT code. The learned potential PET-MAD searched for the face's reconstruction and the film's placing, and DFT relaxed the lowest that it found, with the ceramic's lower half held and the film's outer layers rigid. There is no dipole correction. Each material's crystal and surface energy, and an insulator's band edges, were calculated once beforehand, and aren't among this design's timed runs.", "check_against_measurements": {"summary": "This method failed its check. On 45 pairs that would react, changes in the work of adhesion were 1.3 J/m² from those of liquid drops, mostly read at second hand, where 0.45 was allowed and predicting none gives 0.94. Under half of the large changes had the right sign. The drops' works were divided by 0.78, for temperature. A real drop lies on the products of its reaction, while this film lies on the unreacted crystal. The angle was not scored, and the height and any barrier are unchecked.", "properties": {}}, "work_of_adhesion_J_per_m2": 3.78, "work_to_part_J_per_m2": 4.2, "work_to_part_before_sides_relax_J_per_m2": 4.46, "work_to_part_by_PET_MAD_J_per_m2": 3.5, "given_back_as_sides_relax_J_per_m2": {"film": 0.19, "ceramic": 0.08}, "contact_angle_degrees": 0, "metal_surface_energy_J_per_m2": 1.89, "ceramic_surface_energy_mean_of_both_faces_J_per_m2": 1.98, "first_layer_above_highest_ceramic_atom_angstrom": 1.83, "first_layer_to_nearest_ceramic_atom": {"Pd–Si": {"least_angstrom": 2.24, "mean_angstrom": 2.36, "film_atoms": 13, "film_atoms_near_the_least": 13, "near_means_within_angstrom": 0.35}, "Pd–Co": {"least_angstrom": 2.64, "mean_angstrom": 2.85, "film_atoms": 13, "film_atoms_near_the_least": 10, "near_means_within_angstrom": 0.35}}, "in_the_top_angstrom_of_a_cell_of_the_bare_face": "1 Si and 1 Co", "area_angstrom2": 85.4, "film_principal_strains": [0.0008, 0.0008], "angle_as_laid_between_film_shortest_in_plane_bond_and_face_shortest_repeat_degrees": 5.2, "k_mesh": [3, 3, 1], "crystals": ["CoSi₂ is indexed in Fm-3m, with a = 5.308 Å, as DFT relaxed it. It started from the Crystallography Open Database's entry 1008148, which PET-MAD relaxed first."], "structure_relaxed_by_PET_MAD": {"cell_angstrom": [[-1.877, 9.751, 0.0], [-7.506, -6.501, 0.0], [0.0, 0.0, 27.225]], "elements": ["Si", "Si", "Si", "Si", "Si", "Si", "Si", "Co", "Co", "Co", "Co", "Co", "Co", "Co", "Si", "Si", "Si", "Si", "Si", "Si", "Si", "Si", "Si", "Si", "Si", "Si", "Si", "Si", "Co", "Co", "Co", "Co", "Co", "Co", "Co", "Si", "Si", "Si", "Si", "Si", "Si", "Si", "Si", "Si", "Si", "Si", "Si", "Si", "Si", "Co", "Co", "Co", "Co", "Co", "Co", "Co", "Si", "Si", "Si", "Si", "Si", "Si", "Si", "Pd", "Pd", "Pd", "Pd", "Pd", "Pd", "Pd", "Pd", "Pd", "Pd", "Pd", "Pd", "Pd", "Pd", "Pd", "Pd", "Pd", "Pd", "Pd", "Pd", "Pd", "Pd", "Pd", "Pd", "Pd", "Pd", "Pd", "Pd", "Pd", "Pd", "Pd", "Pd", "Pd", "Pd", "Pd", "Pd", "Pd", "Pd", "Pd", "Pd", "Pd", "Pd", "Pd", "Pd", "Pd", "Pd", "Pd", "Pd", "Pd", "Pd", "Pd", "Pd"], "positions_angstrom": [[-3.748, 2.173, 5.5], [-1.872, 5.423, 5.5], [-7.501, 2.173, 5.5], [-1.872, -1.078, 5.5], [-7.501, -4.328, 5.5], [-5.625, -1.078, 5.5], [-5.625, 5.423, 5.5], [-5.623, 1.09, 6.154], [-3.746, 4.341, 6.154], [-1.869, 7.591, 6.154], [-3.746, -2.16, 6.154], [-1.869, 1.09, 6.154], [-7.499, -2.16, 6.154], [-7.499, 4.341, 6.154], [-7.498, 0.007, 6.939], [-5.622, 3.257, 6.939], [-3.745, 6.508, 6.939], [-5.622, -3.243, 6.939], [-3.745, 0.007, 6.939], [-1.869, 3.257, 6.939], [-7.498, -6.494, 6.939], [-5.63, 1.084, 8.44], [-3.753, 4.334, 8.44], [-1.876, 7.584, 8.44], [-3.753, -2.167, 8.44], [-1.876, 1.084, 8.44], [-7.506, -2.167, 8.44], [-7.506, 4.334, 8.44], [-7.506, 0.0, 9.237], [-5.63, 3.25, 9.237], [-3.753, 6.501, 9.237], [-5.63, -3.25, 9.237], [-3.753, 0.0, 9.237], [-1.877, 3.25, 9.237], [0.0, 0.0, 9.237], [-3.74, 2.166, 10.053], [-1.874, 5.418, 10.078], [-7.509, 2.165, 9.983], [-1.882, -1.092, 10.052], [-7.505, -4.328, 9.981], [-5.633, -1.072, 10.052], [-5.624, 5.415, 9.984], [-7.519, -0.007, 11.544], [-5.62, 3.207, 11.494], [-3.744, 6.487, 11.544], [-5.601, -3.227, 11.492], [-3.75, -0.004, 11.467], [-1.872, 3.261, 11.544], [-1.915, 9.76, 11.493], [-3.703, 2.097, 12.407], [-1.876, 5.413, 12.46], [-7.544, 2.182, 12.231], [-1.96, -1.099, 12.407], [-7.472, -4.315, 12.229], [-5.601, -1.01, 12.402], [-5.628, 5.37, 12.234], [-5.704, 1.207, 13.034], [-3.835, 4.258, 12.959], [-1.896, 7.691, 12.963], [-3.832, -2.298, 13.034], [-1.727, 1.081, 13.036], [-7.398, -2.21, 12.966], [-7.508, 4.331, 13.025], [-10.818, -1.704, 15.062], [-11.947, 0.773, 14.952], [-13.556, -1.458, 14.812], [-15.144, -3.8, 14.809], [-9.22, 0.45, 15.064], [-13.143, 3.244, 14.149], [-14.786, 0.996, 14.858], [-16.378, -1.254, 14.806], [-10.378, 2.953, 14.864], [-12.404, -3.961, 14.861], [-15.889, 3.443, 14.948], [-10.032, 7.741, 15.06], [-11.61, 5.52, 14.952], [-9.398, -1.091, 17.315], [-10.552, 1.427, 17.254], [-12.176, -0.816, 17.232], [-13.726, -3.079, 17.161], [-15.277, -5.324, 17.232], [-11.723, 3.886, 17.169], [-13.31, 1.685, 17.168], [-14.896, -0.593, 17.159], [-8.956, 3.652, 17.161], [-12.88, 6.402, 17.254], [-14.422, 4.159, 17.168], [-16.024, 1.9, 17.251], [-10.124, 6.118, 17.23], [-7.958, -0.423, 19.478], [-9.112, 2.078, 19.478], [-10.7, -0.173, 19.478], [-12.288, -2.423, 19.478], [-13.876, -4.673, 19.478], [-10.267, 4.578, 19.478], [-11.855, 2.328, 19.478], [-13.443, 0.077, 19.478], [-15.031, -2.173, 19.478], [-11.422, 7.078, 19.478], [-13.01, 4.828, 19.478], [-14.598, 2.578, 19.478], [-16.186, 0.327, 19.478], [-10.844, -1.756, 21.725], [-11.999, 0.744, 21.725], [-13.587, -1.506, 21.725], [-15.175, -3.756, 21.725], [-9.257, 0.494, 21.725], [-13.154, 3.244, 21.725], [-14.742, 0.994, 21.725], [-16.33, -1.256, 21.725], [-10.412, 2.994, 21.725], [-12.432, -4.006, 21.725], [-15.897, 3.494, 21.725], [-9.978, 7.745, 21.725], [-11.566, 5.494, 21.725]]}, "structure_relaxed_by_DFT": {"cell_angstrom": [[-1.877, 9.751, 0.0], [-7.506, -6.501, 0.0], [0.0, 0.0, 27.225]], "elements": ["Si", "Si", "Si", "Si", "Si", "Si", "Si", "Co", "Co", "Co", "Co", "Co", "Co", "Co", "Si", "Si", "Si", "Si", "Si", "Si", "Si", "Si", "Si", "Si", "Si", "Si", "Si", "Si", "Co", "Co", "Co", "Co", "Co", "Co", "Co", "Si", "Si", "Si", "Si", "Si", "Si", "Si", "Si", "Si", "Si", "Si", "Si", "Si", "Si", "Co", "Co", "Co", "Co", "Co", "Co", "Co", "Si", "Si", "Si", "Si", "Si", "Si", "Si", "Pd", "Pd", "Pd", "Pd", "Pd", "Pd", "Pd", "Pd", "Pd", "Pd", "Pd", "Pd", "Pd", "Pd", "Pd", "Pd", "Pd", "Pd", "Pd", "Pd", "Pd", "Pd", "Pd", "Pd", "Pd", "Pd", "Pd", "Pd", "Pd", "Pd", "Pd", "Pd", "Pd", "Pd", "Pd", "Pd", "Pd", "Pd", "Pd", "Pd", "Pd", "Pd", "Pd", "Pd", "Pd", "Pd", "Pd", "Pd", "Pd", "Pd", "Pd", "Pd"], "positions_angstrom": [[-3.748, 2.173, 5.5], [-1.872, 5.423, 5.5], [-7.501, 2.173, 5.5], [-1.872, -1.078, 5.5], [-7.501, -4.328, 5.5], [-5.625, -1.078, 5.5], [-5.625, 5.423, 5.5], [-5.623, 1.09, 6.154], [-3.746, 4.341, 6.154], [-1.869, 7.591, 6.154], [-3.746, -2.16, 6.154], [-1.869, 1.09, 6.154], [-7.499, -2.16, 6.154], [-7.499, 4.341, 6.154], [-7.498, 0.007, 6.939], [-5.622, 3.257, 6.939], [-3.745, 6.508, 6.939], [-5.622, -3.243, 6.939], [-3.745, 0.007, 6.939], [-1.869, 3.257, 6.939], [-7.498, -6.494, 6.939], [-5.63, 1.084, 8.44], [-3.753, 4.334, 8.44], [-1.876, 7.584, 8.44], [-3.753, -2.167, 8.44], [-1.876, 1.084, 8.44], [-7.506, -2.167, 8.44], [-7.506, 4.334, 8.44], [-7.506, 0.0, 9.237], [-5.63, 3.25, 9.237], [-3.753, 6.501, 9.237], [-5.63, -3.25, 9.237], [-3.753, 0.0, 9.237], [-1.877, 3.25, 9.237], [0.0, 0.0, 9.237], [-3.741, 2.166, 10.053], [-1.877, 5.417, 10.071], [-7.509, 2.168, 9.962], [-1.883, -1.093, 10.052], [-7.504, -4.331, 9.962], [-5.635, -1.073, 10.05], [-5.629, 5.415, 9.964], [-7.516, -0.006, 11.525], [-5.618, 3.207, 11.492], [-3.745, 6.496, 11.525], [-5.6, -3.22, 11.491], [-3.754, -0.001, 11.462], [-1.879, 3.26, 11.526], [-1.922, 9.761, 11.491], [-3.707, 2.093, 12.408], [-1.877, 5.417, 12.435], [-7.547, 2.191, 12.211], [-1.964, -1.089, 12.406], [-7.468, -4.311, 12.212], [-5.593, -1.008, 12.402], [-5.631, 5.37, 12.215], [-5.713, 1.205, 13.031], [-3.829, 4.264, 12.953], [-1.897, 7.687, 12.957], [-3.825, -2.298, 13.031], [-1.728, 1.09, 13.034], [-7.408, -2.199, 12.958], [-7.51, 4.333, 13.004], [-10.813, -1.724, 15.066], [-11.96, 0.763, 14.955], [-13.559, -1.467, 14.804], [-15.149, -3.794, 14.799], [-9.239, 0.453, 15.063], [-13.144, 3.247, 14.182], [-14.786, 0.99, 14.849], [-16.369, -1.254, 14.8], [-10.376, 2.955, 14.855], [-12.408, -3.96, 14.854], [-15.892, 3.457, 14.949], [-10.017, 7.754, 15.061], [-11.595, 5.516, 14.953], [-9.398, -1.089, 17.292], [-10.561, 1.425, 17.233], [-12.177, -0.816, 17.213], [-13.72, -3.078, 17.137], [-15.278, -5.32, 17.21], [-11.723, 3.879, 17.144], [-13.316, 1.69, 17.144], [-14.898, -0.587, 17.136], [-8.959, 3.648, 17.137], [-12.87, 6.397, 17.234], [-14.416, 4.164, 17.143], [-16.022, 1.912, 17.231], [-10.122, 6.119, 17.21], [-7.955, -0.423, 19.444], [-9.11, 2.078, 19.444], [-10.698, -0.173, 19.444], [-12.285, -2.423, 19.444], [-13.873, -4.673, 19.444], [-10.264, 4.578, 19.444], [-11.852, 2.328, 19.444], [-13.44, 0.077, 19.444], [-15.028, -2.173, 19.444], [-11.419, 7.078, 19.444], [-13.007, 4.828, 19.444], [-14.595, 2.578, 19.444], [-16.183, 0.328, 19.444], [-10.842, -1.756, 21.691], [-11.997, 0.744, 21.691], [-13.585, -1.506, 21.691], [-15.172, -3.756, 21.691], [-9.254, 0.494, 21.691], [-13.152, 3.244, 21.691], [-14.739, 0.994, 21.691], [-16.327, -1.256, 21.691], [-10.409, 2.994, 21.691], [-12.43, -4.006, 21.691], [-15.894, 3.494, 21.691], [-9.976, 7.745, 21.691], [-11.564, 5.495, 21.691]]}, "work_of_adhesion_is_capped": "The calculated work to part is larger than the metal's own work of cohesion, so the work of adhesion is the latter. The work to part is the interface's, and a margin of under about 0.1 J/m² doesn't settle which would break first.", "notes_on_the_results": {"warnings": ["By PET-MAD's energies of known phases, these two would react, by 0.39 eV an atom. This is their contact before any new phase has grown."]}, "run_times": ["search of a film's placings with PET-MAD (115 atoms): 98 s on 16 vCPUs (AMD EPYC).", "r²SCAN+rVV10 relaxation of a slab, 5 runs (52 to 115 atoms): 29 to 283 s each on 16 vCPUs (AMD EPYC, Intel Xeon)."]}